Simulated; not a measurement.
{"formula": "BiS2", "space_group": "C2/m", "property": "dielectric response", "method": {"name": "r²SCAN perturbation theory for the field, and r²SCAN+rVV10 finite displacements for the vibrations, at 0 K", "program": "dft", "known_error": "In our tests of r²SCAN on salts of Pb or Bi, without spin–orbit coupling, the static permittivity was typically 17% from the measured one and up to 68% (12 crystals), and the electronic permittivity was typically 26% too low where it was over 10 (6 crystals)."}, "notes": ["The indices and the reflectance, at normal incidence, hold well below the gap and above the vibrations, and the polarisability is by Clausius and Mossotti's relation. A single permittivity is a mean over directions, and the single index and the reflectance follow from the mean electronic permittivity. The principal indices are listed lowest first, and the birefringence is their spread.", "Tensors have x along a and y in the plane of a and b, and a Born tensor is that of the atom at its site's listed position, with a row for each direction of the field. An element's sites are numbered in the structure's order.", "The listed frequencies are harmonic, at Γ and transverse, with each degenerate set given once. Stability away from Γ wasn't calculated.", "The remaining notes are on the crystal's structure and ground state.", "Without spin–orbit coupling, the gap in r²SCAN+rVV10 of a compound of Pb, Bi or Po can be far wider than the real one, as it is in PbTe and Bi₂Te₃.", "With spin–orbit coupling a gap in r²SCAN+rVV10 is usually too narrow, so it needn't be nearer the real one than the gap without."], "caution": "Some of these results are doubtful; see the notes after them.", "values": {"static_permittivity": 52.9, "electronic_permittivity": 12.0, "ionic_permittivity": 40.9, "refractive_index": 3.46, "principal_refractive_indices": [3.051, 3.64, 3.655], "birefringence": 0.604, "reflectance_below_the_gap": 0.304, "electronic_polarisability_Å3_per_formula_unit": 13.5, "static_permittivity_tensor": [[34.1, 0, 1.6], [0, 107, 0], [1.6, 0, 18.0]], "electronic_permittivity_tensor": [[13.4, 0, 0.08], [0, 13.2, 0], [0.08, 0, 9.31]], "born_charges_e": [{"site": "Bi1", "mean": 5.19, "tensor": [[5.36, 0, 0.62], [0, 6.42, 0], [0.49, 0, 3.78]]}, {"site": "Bi2", "mean": 5.17, "tensor": [[4.75, 0, -0.39], [0, 6.6, 0], [-0.3, 0, 4.15]]}, {"site": "S1", "mean": -3.1, "tensor": [[-3.45, 0, 0.28], [0, -3.52, 0], [-0.15, 0, -2.32]]}, {"site": "S2", "mean": -3.35, "tensor": [[-3.28, 0, -0.29], [0, -4.13, 0], [0.41, 0, -2.63]]}, {"site": "S3", "mean": -1.84, "tensor": [[-1.69, 0, 1.11], [0, -2.59, 0], [0.23, 0, -1.23]]}, {"site": "S4", "mean": -2.08, "tensor": [[-1.7, 0, -1.33], [0, -2.79, 0], [-0.68, 0, -1.74]]}], "infrared_active_frequencies_cm-1": [27, 45, 59, 75, 114, 119, 126, 160, 181, 191, 196, 219, 233, 273, 294], "permittivity_that_each_adds": [0.01, 0.81, 1.87, 28.2, 2.62, 0.55, 0.92, 3.02, 1.64, 0.15, 0.16, 0.3, 0.42, 0.19, 0.07], "other_optical_frequencies_cm-1": [37, 43, 52, 72, 92, 116, 119, 171, 215, 219, 225, 230, 252, 262, 278, 296, 477, 494], "highest_polar_longitudinal_frequency_cm-1": 299}, "structure": {"cell": {"a": 15.835, "b": 4.021, "c": 11.404, "beta": 127.47}, "sites": [["Bi", "4i", 0.1053, 0, 0.3844], ["Bi", "4i", 0.203, 0, 0.1047], ["S", "4i", 0.1565, 0, 0.841], ["S", "4i", 0.2866, 0, 0.6509], ["S", "4i", 0.4229, 0, 0.4653], ["S", "4i", 0.4642, 0, 0.052]], "relaxed_in": "r²SCAN+rVV10", "starting_structure": "a calculated one from the Materials Project"}, "ground_state": {"method": "r²SCAN+rVV10", "program": "dft", "energy_above_hull_meV_per_atom": 11, "magnetic_order": "none"}, "notes_on_the_results": {"notes": ["Light that passes straight through the layers has indices of 3.640 and 3.655, which differ by 0.015.", "Of the 40.9 that the ions add to the mean permittivity, 28.2 comes from the vibration at 75 cm⁻¹ (kinetic energy 79% S and 21% Bi). The lowest vibration that adds 0.1 or more is at 45 cm⁻¹ (81% Bi and 19% S), and adds 0.81. The polar vibrations' mean frequency, weighted by what each adds and taken over inverse squares, is 79 cm⁻¹.", "The lowest optical vibration's kinetic energy is 90% Bi and 10% S, and the highest one's 100% S.", "With so narrow a gap the electronic permittivity can be far off.", "The structure's symmetry forbids piezoelectricity."]}, "run_times": {"this_property": ["r²SCAN+rVV10 finite-difference Γ-point phonons with their ground state (12 atoms, 60 k-points): 8.5 min on 16 vCPUs (Intel Xeon).", "r²SCAN DFPT permittivity and Born charges with their ground state (12 atoms, 60 k-points, 120-point k-mesh for the field's response in a reduced basis): 4.3 min on 16 vCPUs (AMD EPYC).", "Together these used 3.4 vCPU-hours."]}}